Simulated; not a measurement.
{"formula": "ZnBeSe2", "space_group": "P-4m2", "property": "Seebeck coefficient against doping and temperature", "of": {"carriers": "holes"}, "method": {"name": "Boltzmann equation at a constant relaxation time, on r²SCAN's bands with spin–orbit coupling", "program": "The DFT code and BoltzTraP2 26.3.1", "known_error": "In our only tests with gaps over 1 eV in r²SCAN, on three oxides and TiCoSb, whose gaps reach 2.2 eV, it fell short of all 14 measured coefficients, typically by a third."}, "notes": ["BoltzTraP2 interpolated the bands from 227 k-points that symmetry leaves distinct, and misses further points near the edges by about 1 meV.", "Each mass is that of one parabolic band with as many holes and the same conductivity or Seebeck coefficient.", "The values without an axis are for grains of all orientations side by side.", "While one sign of carrier conducts, the coefficient depends on how the relaxation time changes with energy, and not on its length. The second set of values has scattering in proportion to the density of states, which in doped crystals missed measurements by more, nearly always falling short, and sometimes had the wrong sign.", "Doping only moves the Fermi level in the static crystal's bands, which is crude at 10²¹ per cm³. Phonon drag and polarons are left out, and whether the crystal can be so doped or so heated isn't calculated.", "The remaining notes are on the crystal's structure and ground state.", "The gap in r²SCAN is typically 20 to 30% too narrow, by our tests."], "values": {"net_doping_per_cm3": [1e+18, 1e+19, 1e+20, 1e+21], "seebeck_coefficient_microvolt_per_K": {"300 K": [416, 236, 121, 45], "600 K": [573, 379, 210, 88], "900 K": [658, 461, 275, 129]}, "seebeck_coefficient_with_scattering_by_density_of_states_microvolt_per_K": {"300 K": [313, 134, 46, 15], "600 K": [446, 254, 107, 34], "900 K": [532, 337, 164, 56]}, "seebeck_coefficient_by_axis_microvolt_per_K": {"a": {"300 K": [410, 231, 121, 44], "600 K": [570, 377, 209, 86], "900 K": [657, 460, 274, 128]}, "c": {"300 K": [433, 250, 122, 47], "600 K": [579, 384, 210, 92], "900 K": [661, 464, 277, 131]}}, "conductivity_over_relaxation_time_1e18_per_ohm_m_s": {"300 K": [0.05, 0.47, 3.8, 33], "600 K": [0.04, 0.4, 3.7, 33], "900 K": [0.036, 0.36, 3.5, 32]}, "conductivity_over_relaxation_time_by_axis_1e18_per_ohm_m_s": {"a": {"300 K": [0.055, 0.51, 4.0, 35], "600 K": [0.043, 0.42, 3.9, 34], "900 K": [0.039, 0.38, 3.7, 33]}, "c": {"300 K": [0.039, 0.38, 3.4, 29], "600 K": [0.035, 0.34, 3.3, 29], "900 K": [0.032, 0.32, 3.1, 29]}}, "fermi_level_below_the_valence_band_top_eV": {"300 K": [-0.05, 0.01, 0.11, 0.33], "600 K": [-0.19, -0.07, 0.07, 0.31], "900 K": [-0.35, -0.17, 0.02, 0.29]}, "conductivity_mass_in_electron_masses": {"300 K": [0.56, 0.6, 0.74, 0.85], "600 K": [0.7, 0.71, 0.76, 0.86], "900 K": [0.77, 0.78, 0.8, 0.89]}, "seebeck_mass_in_electron_masses": {"300 K": [0.55, 0.61, 0.98, 1.5], "600 K": [0.92, 0.95, 1.1, 1.6], "900 K": [1.2, 1.2, 1.3, 1.6]}, "highest_power_factor_over_relaxation_time_1e10_W_per_m_K2_s": {"300 K": 7.0, "600 K": 25, "900 K": 53}, "doping_at_that_power_factor_per_cm3": {"300 K": 3e+20, "600 K": 1e+21, "900 K": 1e+21}, "seebeck_coefficient_at_that_power_factor_microvolt_per_K": {"300 K": 78, "600 K": 88, "900 K": 129}, "with_a_coefficient_of_at_least_100_microvolt_per_K": {"highest_power_factor_over_relaxation_time_1e10_W_per_m_K2_s": {"300 K": 6.5, "600 K": 25}, "doping_at_that_power_factor_per_cm3": {"300 K": 2e+20, "600 K": 7e+20}, "seebeck_coefficient_at_that_power_factor_microvolt_per_K": {"300 K": 101, "600 K": 100}}, "gap_of_these_bands_eV": 2.89}, "structure": {"cell": {"a": 3.812, "c": 5.469}, "sites": [["Zn", "1a", 0, 0, 0], ["Be", "1c", 0.5, 0.5, 0.5], ["Se", "2g", 0, 0.5, 0.275]], "relaxed_in": "r²SCAN", "starting_structure": "a calculated one from the Open Quantum Materials Database"}, "ground_state": {"method": "r²SCAN", "program": "dft", "energy_above_hull_meV_per_atom": 27, "magnetic_order": "none"}, "notes_on_the_results": {"notes": ["The bands have a gap of 2.89 eV, against a gap of 3.01 eV without spin–orbit coupling.", "Within 0.3 eV of their top, the valence bands have maxima at Γ (one valley) and at Γ (one valley, 0.14 eV lower).", "The highest power factor is sought among the dopings of 10¹⁷ to 10²¹ per cm³ that give the coefficient the carriers' own sign, and leave the Fermi level within 0.5 eV of the gap. At 600 and 900 K it is still rising at one of those limits. At 300 and 600 K its coefficient is under 100 μV/K in size, so the carriers' own conduction of heat would leave a poor thermoelectric."]}, "run_times": {"this_property": ["r²SCAN+SOC single point with band energies, 3 runs (4 atoms, 108 k-points): from 17 s (bands at 60 k-points) to 19 s (bands at 70 k-points) on 4 vCPUs (Intel Xeon), summing to 53 s.", "r²SCAN+SOC single point with band energies (4 atoms, 108 k-points, bands at 122 k-points): 12 s on 16 vCPUs (Intel Xeon).", "BoltzTraP2, band interpolation and Boltzmann transport (4 atoms, 12 bands, 227 irreducible k-points): 20 s on 4 vCPUs (AMD EPYC).", "BoltzTraP2, band interpolation and search for valleys (4 atoms, 12 bands, 227 irreducible k-points): 20 s on 4 vCPUs (AMD EPYC).", "Together these used 9.4 vCPU-minutes."]}}